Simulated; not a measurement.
{"formula": "Nb5Se2S2", "space_group": "C2/m", "property": "orbital make-up of the electronic states", "method": {"name": "r²SCAN, with Löwdin's projections of the states", "program": "our DFT code", "known_error": "In our tests on 61 crystals, our DFT code and VASP agreed within 0.05 eV on a centre and 1 point on a share nine times in ten, but another choice of orbitals often changes a share by 10 to 60% of itself, and typically moves a centre by 0.1 eV, or by 0.3 for an early metal's d and 0.7 for a metal's p."}, "notes": ["Our DFT code projects the states on free atoms' orbitals, made orthogonal by Löwdin's method, and our own script averages over energy, so counts and shares are approximate.", "A shell's centre is the mean energy of the middle 80% of its filled states, over all its element's atoms, and its marks are the means around their 10% and 90% points. Its count includes its share of the bonds, so a formally empty shell has one too.", "Energies are from the Fermi level, and states are counted down to −17 eV. A shell may have gaps between its marks, so its centre is a mean and needn't be a level. Weight in a distant band can pull a mark far out, and the centre too.", "Densities of states are of both spins, and are converged to about 5%, except beside narrow peaks and in dips. Those at the Fermi level are averaged over about 0.1 eV, so beside a steep edge they take in its tail.", "The rest of the states lies in shells that aren't named, such as most elements' outer s, or in no orbital, as between the atoms. Most metals' empty p shells aren't projected on, so their neighbours' counts and shares take in part of that weight.", "These states are calculated without spin–orbit coupling, which would split Se 4p."], "structure": {"cell": {"a": 13.728, "b": 3.395, "c": 9.516, "beta": 132.95}, "sites": [["Nb", "2a", 0, 0, 0], ["Nb", "4i", 0.3056, 0, 0.6796], ["Nb", "4i", 0.3716, 0, 0.0733], ["Se", "4i", 0.0561, 0, 0.3492], ["S", "4i", 0.2634, 0, 0.2014]], "relaxed_in": "r²SCAN", "starting_structure": "a calculated one from the Materials Project"}, "values": {"filled_shells": {"Nb 4d": {"electrons_per_atom": 4.3, "centre_eV": -3.05, "lower_mark_eV": -7.7, "upper_mark_eV": -0.7}, "Se 4p": {"electrons_per_atom": 4.3, "centre_eV": -5.19, "lower_mark_eV": -6.9, "upper_mark_eV": -3.0}, "S 3p": {"electrons_per_atom": 4.3, "centre_eV": -5.83, "lower_mark_eV": -7.2, "upper_mark_eV": -3.6}}, "states_at_the_fermi_level_per_eV_per_atom": 0.52, "mean_states_per_eV_per_atom_in_ranges_from_the_fermi_level": {"−1.5 to 0 eV": 0.43, "−0.3 to 0 eV": 0.47, "0 to 0.3 eV": 0.51, "0 to 1.5 eV": 0.66}, "shares_at_the_fermi_level_percent": {"Nb 4d": 83, "Se 4p": 5, "S 3p": 5, "the rest": 7}, "states_at_the_fermi_level_per_eV_per_atom_of_its_element": {"Nb 4d": 0.78, "Se 4p": 0.13, "S 3p": 0.11}}, "ground_state": {"method": "r²SCAN", "program": "our DFT code", "energy_above_hull_meV_per_atom": 17, "magnetic_order": "none"}, "notes_on_the_results": {"notes": ["Within 1.5 eV of the Fermi level the density of states, per eV and atom and averaged over about 0.1 eV, is highest (1.01) at the upper end of that range. Within 1.5 eV of the Fermi level it is lowest (0.33) at −0.75 eV."]}, "run_times": {"this_property": ["Our DFT code, r²SCAN single point with density of states (9 atoms, 11×11×11 k-mesh, 20×20×20 k-mesh for the density of states): 1.8 min on 16 vCPUs (AMD EPYC)."]}}